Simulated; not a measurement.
{"formula": "TmCo4B4", "space_group": "P4_2/nmc", "property": "relaxed structure and formation energy", "method": {"name": "r²SCAN", "program": "our DFT code", "known_error": "On magnetic metals in our tests, it missed measured formation enthalpies by 0.08 eV per atom and volumes by 2% on average. Its competing phases and elements may have used one too. Put on one zero, their energies agreed within 0.13 meV per atom in nine of ten, but about one magnetic run in fifty ended in another state."}, "notes": ["A learned potential took the relaxation's first steps, and DFT finished it. No distortion of lower symmetry was looked for, except any that an order of spins or orbitals brings, so the crystal may be unstable against one.", "The hull is built from a list of measured and predicted phases of these elements, in the same method. Most of those were relaxed by a learned potential and then loosely by DFT, which in a few left the potential's cell as it was.", "The states at the Fermi level are averaged over about 0.1 eV.", "The formation energy is relative to hcp Tm (taken without spin, though weak 5d moments would lower it by about 25 meV per atom), ferromagnetic fcc Co (lower in r²SCAN than its usual form) and α-rhombohedral B.", "Tm is calculated as trivalent, with its 4f electrons held in the core, so their moment and levels are left out. Its PAW file is pslibrary's, regenerated with an added f projector that was set by agreement with VASP.", "Holding 4f in the core leaves false steps in formation energy from one lanthanide to the next. The energy above the hull mostly cancels these steps. r²SCAN puts the magnetic metals Cr, Fe and Co too low in energy beside many of their compounds, so one that has been made can seem unstable, most of all where that element is among its competing phases. In our tests, the formation energies of CoSb, Co₂P, Zr₂Co, HfCo₂, FeGe, FeSi and Cr₃Si lay about 0.1 to 0.2 eV per atom above measured ones, but those of Pt's alloys with Cr or Fe (CrPt₃, FePt, FePt₃ and Fe₃Pt) lay about as far below. A frozen 4f shell overstates the lanthanides' contraction. In our r²SCAN tests against measured cells, insulators' volumes were typically 2% too large with Pr or Nd and 1 to 2% too small with Dy to Tm, against 0.5% too large with Y, La or Lu.", "r²SCAN can give a metal moments that are too large, or that the real one lacks, and can choose the wrong order."], "caution": "Some of these results are doubtful; see the notes after them.", "values": {"formation_energy_eV_per_atom": -0.458, "energy_above_hull_meV_per_atom": 0, "band_gap_eV": 0.0, "states_at_fermi_level_per_eV_per_atom": 0.34, "unenhanced_sommerfeld_coefficient_mJ_per_K2_per_mol_of_atoms": 0.8, "density_g_per_cm3": 8.76, "volume_Å3_per_atom": 9.44, "magnetic_order_without_4f_moments": "antiferromagnetic", "kind_of_order_is_decided_in_this_method": false, "net_moment_without_4f_moments_μB_per_formula_unit": 0.0, "dimensions_of_bonding": 3, "is_polar": false, "nearest_neighbours_Å": {"B–B": 1.75, "Co–B": 2.03, "Tm–Co": 2.79}, "neighbours": {"Tm": "12 Co (4 at 2.79 and 8 at 2.94 Å) and 12 B (4 at 2.84 and 8 at 2.85 Å)", "Co": "5 B (2 at 2.03, 1 at 2.07 and 2 at 2.09 Å), 4 Co (1 at 2.44, 1 at 2.53 and 2 at 2.54 Å) and 3 Tm (1 at 2.79 and 2 at 2.94 Å)", "B": "1 B at 1.75 Å, 5 Co (2 at 2.03, 1 at 2.07 and 2 at 2.09 Å) and 3 Tm (1 at 2.84 and 2 at 2.85 Å)"}, "lowest_mixture_of_other_formulas": [{"formula": "TmCo2B2", "space_group": "I4/mmm", "share_of_atoms": 0.556, "formation_energy_eV_per_atom": -0.565, "structure_is_by_analogy": true}, {"formula": "CoB", "space_group": "Pnma", "share_of_atoms": 0.444, "formation_energy_eV_per_atom": -0.287, "structure_is_from": "the Materials Project"}], "energy_above_that_mixture_meV_per_atom": -17}, "structure": {"origin_choice": 2, "cell": {"a": 4.969, "c": 6.879}, "sites": [["Tm", "2a", 0.75, 0.25, 0.75], ["Co", "8g", 0.25, 0.5042, 0.6148], ["B", "8g", 0.25, 0.0741, 0.9097]], "relaxed_in": "r²SCAN", "before_relaxation": {"source": "a calculated one from the Materials Project", "space_group": "P4_2/nmc", "origin_choice": 2, "cell": {"a": 5, "c": 6.958}, "sites": [["Tm", "2a", 0.75, 0.25, 0.75], ["Co", "8g", 0.25, 0.5034, 0.612], ["B", "8g", 0.25, 0.0751, 0.9075]]}}, "notes_on_the_results": {"notes": ["Another structure of this formula, one built by analogy with a form of SmCo₄B₄, in space group P4_2/n, lies 1 meV per atom below the crystal, which counts as a tie, and its volume is about 4% larger.", "The relaxed crystal is itself among the listed phases, one from the Materials Project, and the Materials Project or the COD lists a sample in its space group.", "The magnetic order is undecided, since the lowest states are too close to rank with confidence.", "In its magnetic order, a distortion shifts atoms by up to 0.01 Å, which is averaged out in the structure that is given."]}, "run_times": {"relaxation_and_ground_state": ["The learned potential PET-OMat, first guess at the structure, which DFT may not use (18 atoms): 10 s on 4 vCPUs (AMD EPYC).", "Our DFT code, r²SCAN single point, 5 runs (18 atoms): from 12 s (256 k-points, light settings) to 41 s (256 k-points, spin-polarised, light settings) on 4 vCPUs (AMD EPYC), summing to 2.4 min.", "Our DFT code, r²SCAN single point, 11 runs (spin-polarised): from 17 s (18 atoms, 490 k-points) to 51 s (36 atoms, 256 k-points) on 16 vCPUs (AMD EPYC), summing to 5.9 min.", "Our DFT code, r²SCAN relaxation, 4 runs: from 13 s (18 atoms, 216 k-points, 7 steps) to 71 s (36 atoms, 147 k-points, spin-polarised, 6 steps) on 16 vCPUs (AMD EPYC), summing to 2.8 min.", "Our DFT code, r²SCAN single point, 8 runs (spin-polarised, light settings): from 31 s to 3.1 min (both of those: 18 atoms, 256 k-points) on 16 vCPUs (AMD EPYC), summing to 13 min.", "Our DFT code, r²SCAN relaxation, with its SCF unconverged (18 atoms, 216 k-points, spin-polarised, 3 steps): 5.2 min on 16 vCPUs (AMD EPYC).", "Our DFT code, r²SCAN relaxation (18 atoms, 216 k-points, spin-polarised, 4 steps): 8.6 min on 16 vCPUs (AMD EPYC).", "Our DFT code, r²SCAN single point with band energies (36 atoms, 256 k-points, bands at 97 k-points, spin-polarised): 80 s on 16 vCPUs (AMD EPYC).", "Together these used 10 vCPU-hours."]}}